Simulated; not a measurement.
{"formula": "Pd5CuAu4", "space_group": "P4/mmm", "property": "plasma frequency and Fermi velocity", "method": {"name": "r²SCAN", "program": "The DFT code and BoltzTraP2 26.3.1", "known_error": "In our tests on 28 metals, its plasma frequencies missed the measured ones by 13% in the median and were mostly too high, most of all in the magnets Fe and FeSn, at 1.7 and 2.6 times the measured."}, "notes": ["BoltzTraP2 interpolated the bands from 364 irreducible k-points. The sums over the Fermi surface are at 300 K, without spin–orbit coupling. The plasma frequency is Drude's, unscreened. All electrons are taken to have one mean free path λ, which isn't calculated. Correlations that make electrons heavier are left out."], "structure": {"cell": {"a": 2.837, "c": 19.349}, "sites": [["Pd", "1a", 0, 0, 0], ["Pd", "2g", 0, 0, 0.2074], ["Pd", "2g", 0, 0, 0.4154], ["Cu", "1d", 0.5, 0.5, 0.5], ["Au", "2h", 0.5, 0.5, 0.1037], ["Au", "2h", 0.5, 0.5, 0.311]], "relaxed_in": "r²SCAN", "starting_structure": "a calculated one from the Alexandria database"}, "values": {"plasma_frequency_eV": 6.35, "rms_fermi_velocity_1e5_m_per_s": 7.2, "resistivity_times_mean_free_path_1e-16_ohm_m2": 9.8, "lowest_plasma_frequency_eV": 5.63, "highest_plasma_frequency_eV": 6.68, "resistivity_times_mean_free_path_along_best_axis_1e-16_ohm_m2": 8.4, "resistivity_times_mean_free_path_along_worst_axis_1e-16_ohm_m2": 14.7}, "ground_state": {"method": "r²SCAN", "program": "dft", "energy_above_hull_meV_per_atom": 14, "magnetic_order": "none"}, "notes_on_the_results": {"notes": ["The plasma frequency is 6.68 eV in the ab plane and 5.63 along c, with a root mean square of 6.35. On their own k-mesh, these sums have 0.46 states per eV and atom at the Fermi level.", "The resistivity times λ is 8.40 × 10⁻¹⁶ Ω m² in the ab plane and 14.7 along c, with a harmonic mean of 9.80."]}, "run_times": {"this_property": ["r²SCAN single point with band energies (10 atoms, 288 k-points, bands at 70 k-points): 25 s on 4 vCPUs (AMD EPYC).", "r²SCAN single point with band energies, 4 runs (10 atoms, 288 k-points): from 13 s (bands at 155 k-points) to 24 s (bands at 320 k-points) on 16 vCPUs (AMD EPYC), summing to 73 s.", "BoltzTraP2, band interpolation and Boltzmann transport, 3 runs (10 atoms, 17 bands): from 29 s (364 irreducible k-points) to 35 s (155 irreducible k-points) on 4 vCPUs (AMD EPYC), summing to 99 s.", "Together these used 28 vCPU-minutes."]}}